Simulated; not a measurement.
{"formula": "YFe2Co", "space_group": "R-3m", "property": "plasma frequency and Fermi velocity", "method": {"name": "r²SCAN", "program": "The DFT code and BoltzTraP2 26.3.1", "known_error": "In our tests on 28 metals, its plasma frequencies missed the measured ones by 13% in the median and were mostly too high, most of all in the magnets Fe and FeSn, at 1.7 and 2.6 times the measured."}, "notes": ["BoltzTraP2 interpolated the bands from 290 irreducible k-points. The sums over the Fermi surface are at 300 K, without spin–orbit coupling. The plasma frequency is Drude's, unscreened. All electrons are taken to have one mean free path λ, which isn't calculated. Correlations that make electrons heavier are left out.", "These are the figures of the magnetic order that is given, and can change much with that order.", "The remaining notes are on the crystal's structure and ground state.", "r²SCAN puts the magnetic metals Cr, Fe and Co too low in energy beside many of their compounds, so one that has been made can seem unstable, most of all where that element is among its competing phases.", "r²SCAN can give a metal moments that are too large, or that the real one lacks, and can choose the wrong order."], "values": {"plasma_frequency_eV": 3.14, "rms_fermi_velocity_1e5_m_per_s": 3.57, "resistivity_times_mean_free_path_1e-16_ohm_m2": 19.8, "lowest_plasma_frequency_eV": 2.89, "highest_plasma_frequency_eV": 3.26, "resistivity_times_mean_free_path_along_best_axis_1e-16_ohm_m2": 18.1, "resistivity_times_mean_free_path_along_worst_axis_1e-16_ohm_m2": 24.2, "spin_polarisation_of_current_percent": 42}, "structure": {"cell": {"a": 5.156, "c": 24.219}, "sites": [["Y", "3a", 0, 0, 0], ["Y", "6c", 0, 0, 0.1421], ["Fe", "18h", 0.1657, 0.8343, 0.4141], ["Co", "3b", 0, 0, 0.5], ["Co", "6c", 0, 0, 0.3321]], "relaxed_in": "r²SCAN", "starting_structure": "a calculated one from the Open Quantum Materials Database"}, "ground_state": {"method": "r²SCAN", "program": "dft", "energy_above_hull_meV_per_atom": 56, "magnetic_order": "ferromagnetic"}, "notes_on_the_results": {"notes": ["The plasma frequency is 3.26 eV in the ab plane and 2.89 along c, with a root mean square of 3.14.", "The resistivity times λ is 18.1 × 10⁻¹⁶ Ω m² in the ab plane and 24.2 along c, with a harmonic mean of 19.8.", "The mean plasma frequency is 2.64 eV for the majority spin and 1.70 eV for the minority spin, which add in squares. In these sums the two spins have 0.20 and 0.26 states per eV and atom, with root-mean-square velocities of 4.61 and 2.54 × 10⁵ m/s. With one relaxation time, the current's spin polarisation is 42%, in favour of the majority spin."]}, "run_times": {"this_property": ["r²SCAN single point with band energies, 5 runs (12 atoms, 500 k-points, spin-polarised): from 16 s (bands at 132 k-points) to 55 s (bands at 320 k-points) on 16 vCPUs, summing to 2.9 min.", "BoltzTraP2, band interpolation and Boltzmann transport, 3 runs (12 atoms, 13 bands): from 7 s (58 irreducible k-points) to 10 s (290 irreducible k-points) on 4 vCPUs (AMD EPYC), summing to 25 s.", "Together these used 47 vCPU-minutes."]}}